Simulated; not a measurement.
{"title": "HF replacing CH₃ on (*O)₃Si(CH₃), with a second HF as the proton's relay, on α-cristobalite SiO₂(101) with 4.9 Si–CH₃ per nm²", "sort": "exchange of an end group", "process": "chemical etching, by neutral molecules or atoms in a vacuum, with no ions, light or solvent", "equation": "(*O)₃Si(CH₃) + HF(g) + HF(g) → (*O)₃SiF + CH₄(g) + HF(g)", "notation": "A star marks an atom that is bound to the rest of the solid, a dot a dangling bond, and (g) one molecule or atom in the gas.", "surface": "α-cristobalite SiO₂(101) with 4.9 Si–CH₃ per nm².", "molecules": ["HF, hydrogen fluoride"], "series": [{"series": "A molecule breaks one of a surface atom's bonds (the etchant: HF; the surface: α-cristobalite SiO₂(101) with 4.9 Si–CH₃ per nm²; the site: 1; the bond: to CH₃; the atom's end groups: (CH₃); the atom's bonds to the solid: 3)", "what_changes": "the proton's relay", "here": "HF"}, {"series": "A molecule breaks one of a surface atom's bonds (the etchant: HF; the proton's relay: HF; the atom's end groups: (CH₃); the atom's bonds to the solid: 3; the kind of bond: an end group's)", "what_changes": "the surface and its site", "here": "α-cristobalite SiO₂(101) with 4.9 Si–CH₃ per nm²; site 1; (*O)₃Si(CH₃); bond to CH₃"}], "method": {"slab": "The slab was cut from the bulk crystal, with two sheets of tetrahedra. Its lowest layers are held at the bulk's places, and their cut bonds are capped with H. Its top was annealed with the learned potential PET-MAD-S 1.6, and r²SCAN+rVV10 then chose among several forms. For this record DFT relaxed all but the 40 held atoms of the slab's 128 (Si₃₂C₈H₃₂O₅₆), in a periodic cell of 12.86 by 12.86 Å at 99° (1.63 nm²) that is 25 Å high. The cell's sides and the held atoms' places were set beforehand, with our DFT code, another plane-wave PAW code.", "dft": "Plane-wave PAW DFT in VASP 6.6.1, with a cutoff of 500 eV, the Γ point alone, Gaussian smearing of 0.01 eV and a dipole correction. Each gas is one molecule in a box, at the same cutoff. The PAW datasets are VASP's C_GW_new, F_GW_new, H_GW, O_GW_new and Si, whose projectors are applied in real space on slabs. Structures were converged on r²SCAN+rVV10's own forces, to 0.03 eV/Å unless a doubt says otherwise, by our optimiser, in which a learned potential only chooses the next point. Each energy is then a single point from a fresh start, with its total moment held at a whole number. Where a closed shell on a slab had orbitals that polarise easily, or a narrow gap, a start with opposed moments was tried too, and a triplet if that won, if the gap was narrow or, in r²SCAN+rVV10, if one atom had filled and empty levels close together. A molecule with a small gap was tried at other total moments. Other methods began from r²SCAN+rVV10's moments, and on a slab kept an open shell's total. The lowest state is given, and that search can miss a lower one. The values in HSE06-D3(BJ), rev-vdW-DF2 and RPBE are such single points on r²SCAN+rVV10's structures, and not those methods' own minima or saddles. RPBE has no dispersion term, so can put a state that dispersion binds, as it does a large adsorbed molecule, far too high. Short launches in RPBE start each run, seed its spins, and print the charges of r²SCAN+rVV10's orbitals, which they then hold still. Their energies and forces, of which VASP can warn, aren't used. HSE06's exact exchange is on VASP's coarser grid (PRECFOCK = Fast), which by an estimate puts about 1% of such cases off by 0.02 to 0.05 eV, or over 10% of a small value.", "search": "Paths were searched with the potential PET-MAD (PET-MAD-S 1.6, learned from r²SCAN without spin), with D3(BJ) added. From 1 choice of reacting atoms it relaxed 158 poses with the bonds half made, tried to climb from 8 of them to saddles, and drove the bonds from 16 other starts, and found 19 paths, repeats included. 3 of the lowest paths were then tried in DFT. The record gives one that runs downhill from the gas if there is one, and otherwise the lowest, preferring those without side reactions. Each saddle has a negative curvature in DFT, and was followed down on both sides. A lower path, or another reaction altogether, may exist. Any barrier between the gas and the path's start wasn't searched for in DFT. Beside those counts, a second search from 26 new starts, with another learned potential, offered DFT one further path. The path that is given came from it. The lowest product was also sought by a second search, from new starts. Adsorbed forms were then sought again, by 236 relaxations on PET-MAD, this time also keeping those in which a proton passes to a base. DFT relaxed none of the new forms.", "clusters": "A value “on a cluster” is the slab's in HSE06-D3(BJ), plus the named method's less HSE06-D3(BJ)'s on CH8F2O3Si, which is cut from each structure around the reacting atoms, with H on its 3 cut bonds. A gas is its own cluster. Those runs are PySCF's, all-electron and scalar-relativistic (X2C), with density fitting and no counterpoise correction. The functionals are in x2c-TZVPPall with added diffuse functions, and the VV10 and rVV10 terms are evaluated on densities that were converged without them. CCSD(T) is on restricted Hartree–Fock orbitals in x2c-TZVPPall, with a frozen core, and without the empty natural orbitals that MP2 and HSE06 hardly fill. MP2 adds those orbitals and the step to x2c-QZVPPall with diffuse functions, without extrapolating. Whatever the cluster leaves out, such as most of a molecule's binding by dispersion, stays the hybrid's. As a test of the cut, the change from r²SCAN+rVV10 to HSE06-D3(BJ) in the barrier differs by 0.05 eV between cluster and slab, or 2% of that value. In six steps of deposition, ωB97M-V's values on a cluster lay a mean 0.07 eV (6%) from its values on the whole slab in our DFT code, mostly binding more, and 0.19 eV (25%) for one adsorption.", "zero_point_terms": "They are harmonic, from the vibrations of 12 atoms at and around the reacting bonds, with all the others held. DFT's are from central differences of 0.03 Å, which soften the turning of an X–H, so that a free H₂'s or HF's reads up to about 200i cm⁻¹. "}, "known_errors": ["Where 17 saddles from the same search were set against experiments, mostly for small molecules on silicon and metals, r²SCAN+rVV10's energy from the gas was off by 0.38 eV on average (70% of their mean size), and too low in 16. Against seven measured activation energies of eliminations from silanes, halodisilanes and germanes in the gas, r²SCAN+rVV10 with zero-point terms was off by 0.18 eV on average (8%), and missed our mark on the changes between like reactions (0.28 eV off, or about 100% of their mean size). On those molecules ωB97M-V (7%) and CCSD(T) (5%) met our marks. The highest step of one atom's removal didn't predict the measured activation energies of eight whole etches of Si and SiO₂, and missed our mark. Three of those, all by halogens or their atoms, had a stage for which no path to a stable product was found, and the other five were off by 0.8 eV on average (about 80%). These checks, and any counts of repeated searches, are from calculations in our DFT code, another code. The quickest 26 of 28 steps that were searched afresh in both codes had the same sort of outcome, though in one a search found only a part of the path. Their r²SCAN+rVV10 barriers and other energies differed by a mean 0.018 eV (under 2%), and by at most 0.05 eV but for two reaction energies (0.13 and 0.28 eV), whose searches probably found different products. The other 2 weren't compared.", "In a random 44 steps with a whole barrier, a harder search from another seed moved that by a mean 0.04 eV (3%), and lowered no highest saddle by over 0.05 eV, but in two it found only a barrier 0.3 or 0.5 eV (5 or 48%) higher. Of eight with a partial or stray path, it lowered one by 1.05 eV (75% of those barriers' mean). Of 11 with no barrier, it gave a saddle in one. ", "Energies are electronic ones, extrapolated to no smearing, with no zero-point, thermal or entropy terms and no spin–orbit coupling. They hold for this slab and coverage, and the slab's size wasn't varied for this case.", "A lower adsorbed form may still lie nearby. "], "reacting_bonds": {"mechanism_searched": "The reacting Si atom gains F, and the C atom from which it parts gains H. The proton goes by way of a second HF, which takes it and gives up one of its own.", "site_and_mechanism": "by a relay", "bonds_to_form": ["Si81–F129", "F131–H130", "C113–H132"], "bonds_to_break": ["F129–H130", "F131–H132", "Si81–C113"]}, "outcome": "One saddle was found on the path.", "values": [{"quantity": "barrier", "definition": "The energy of the saddle less that of the adsorbed complex. The path itself starts 0.04 eV above the latter, and no barrier between those two was calculated.", "eV": {"r²SCAN+rVV10": 2.18, "CCSD(T) on a cluster": 2.58, "HSE06-D3(BJ)": 2.37, "rev-vdW-DF2": 2.17, "RPBE": 2.41, "ωB97M-V on a cluster": 2.38}, "agreement": "The slab's 3 methods with dispersion span 0.20 eV, or 9% of r²SCAN+rVV10's value.", "zero_point_term_to_add_eV": {"r²SCAN+rVV10": -0.11}}, {"quantity": "saddle's energy from the gas", "definition": "The energy of the saddle less that of the reactants apart. It's negative where the saddle lies below the gas's level.", "eV": {"r²SCAN+rVV10": 1.21, "CCSD(T) on a cluster": 1.82, "HSE06-D3(BJ)": 1.51, "rev-vdW-DF2": 1.27, "RPBE": 2.0, "ωB97M-V on a cluster": 1.56}, "agreement": "The slab's 3 methods with dispersion agree on the sign, and span 0.30 eV, or 25% of r²SCAN+rVV10's value. RPBE, without dispersion, has the same sign as r²SCAN+rVV10.", "zero_point_term_to_add_eV": {"r²SCAN+rVV10": 0.05}}, {"quantity": "reverse barrier", "definition": "The energy of the saddle less that of the path's end.", "eV": {"r²SCAN+rVV10": 3.3, "CCSD(T) on a cluster": 3.79, "HSE06-D3(BJ)": 3.4, "rev-vdW-DF2": 3.16, "RPBE": 3.71, "ωB97M-V on a cluster": 3.51}, "agreement": "The slab's 3 methods with dispersion span 0.24 eV, or 7% of r²SCAN+rVV10's value.", "zero_point_term_to_add_eV": {"r²SCAN+rVV10": -0.07}}, {"quantity": "adsorption energy", "definition": "The energy of the adsorbed complex less that of the reactants apart. It's negative where the gas binds, before it reacts. Only places near the reacting sites were searched.", "eV": {"r²SCAN+rVV10": -0.97, "CCSD(T) on a cluster": -0.76, "HSE06-D3(BJ)": -0.86, "rev-vdW-DF2": -0.9, "RPBE": -0.41, "ωB97M-V on a cluster": -0.82}, "agreement": "The slab's 3 methods with dispersion agree on the sign, and span 0.11 eV, or 11% of r²SCAN+rVV10's value. RPBE, without dispersion, has the same sign as r²SCAN+rVV10.", "zero_point_term_to_add_eV": {"r²SCAN+rVV10": 0.16}}, {"quantity": "reaction energy", "definition": "The energy of the products apart less that of the reactants apart. It's negative where the step releases energy. The surface after was relaxed from this path's end, and may not be in its lowest form.", "eV": {"r²SCAN+rVV10": -1.66, "CCSD(T) on a cluster": -1.62, "HSE06-D3(BJ)": -1.5, "rev-vdW-DF2": -1.52, "RPBE": -1.65, "ωB97M-V on a cluster": -1.57}, "agreement": "The slab's 3 methods with dispersion agree on the sign, and span 0.16 eV, or 10% of r²SCAN+rVV10's value. RPBE, without dispersion, has the same sign as r²SCAN+rVV10.", "zero_point_term_to_add_eV": {"r²SCAN+rVV10": 0.04}}, {"quantity": "reaction energy before anything leaves", "definition": "The energy of the path's end less that of the reactants apart.", "eV": {"r²SCAN+rVV10": -2.08, "CCSD(T) on a cluster": -1.98, "HSE06-D3(BJ)": -1.89, "rev-vdW-DF2": -1.89, "RPBE": -1.71, "ωB97M-V on a cluster": -1.95}, "agreement": "The slab's 3 methods with dispersion agree on the sign, and span 0.19 eV, or 9% of r²SCAN+rVV10's value. RPBE, without dispersion, has the same sign as r²SCAN+rVV10.", "zero_point_term_to_add_eV": {"r²SCAN+rVV10": 0.12}}, {"quantity": "desorption energy of what leaves", "definition": "The energy of the products apart less that of the path's end. It includes the surface's relaxation afterwards, and no barrier to it was searched for.", "eV": {"r²SCAN+rVV10": 0.42, "CCSD(T) on a cluster": 0.36, "HSE06-D3(BJ)": 0.39, "rev-vdW-DF2": 0.38, "RPBE": 0.07, "ωB97M-V on a cluster": 0.38}, "agreement": "The slab's 3 methods with dispersion agree on the sign, and span 0.04 eV, or 10% of r²SCAN+rVV10's value. RPBE, without dispersion, has the same sign as r²SCAN+rVV10.", "zero_point_term_to_add_eV": {"r²SCAN+rVV10": -0.08}}], "rate_constants": {"about": "log₁₀ of rates in s⁻¹ over one saddle at one site, by harmonic transition-state theory. Each takes its method's energies, and r²SCAN+rVV10's quantum vibrations of the atoms that the zero-point terms cover, with those under 50 cm⁻¹ raised to that. The spread is that of the methods with dispersion. It isn't the whole error, since tunnelling, other paths, anharmonic motion and the other atoms' entropy are left out. None is given where a barrier is too low for the theory, or from a molecule that the method binds by under 3kT. They haven't been checked against measurements, and aren't rates of growth or etching.", "tables": [{"of": "From the adsorbed complex over the saddle. The molecule can desorb instead, so this doesn't rank gases by how readily they react.", "rates": [{"celsius": 25, "log10_per_second": {"r²SCAN+rVV10": -23.5, "CCSD(T) on a cluster": -30.1, "HSE06-D3(BJ)": -26.7, "rev-vdW-DF2": -23.2, "RPBE": -27.2, "ωB97M-V on a cluster": -26.8}, "spread_in_decades": 6.9}, {"celsius": 250, "log10_per_second": {"r²SCAN+rVV10": -8.5, "CCSD(T) on a cluster": -12.3, "HSE06-D3(BJ)": -10.4, "rev-vdW-DF2": -8.4, "RPBE": -10.7, "ωB97M-V on a cluster": -10.4}, "spread_in_decades": 3.9}, {"celsius": 600, "log10_per_second": {"r²SCAN+rVV10": -0.6, "CCSD(T) on a cluster": -2.9, "HSE06-D3(BJ)": -1.7, "rev-vdW-DF2": -0.5, "RPBE": -1.9, "ωB97M-V on a cluster": -1.8}, "spread_in_decades": 2.4}]}, {"of": "Backwards from the path's end over the saddle. The molecule can desorb instead, so this doesn't rank gases by how readily they react.", "rates": [{"celsius": 25, "log10_per_second": {"r²SCAN+rVV10": -44.9, "CCSD(T) on a cluster": -53.3, "HSE06-D3(BJ)": -46.7, "rev-vdW-DF2": -42.6, "RPBE": null, "ωB97M-V on a cluster": -48.6}, "spread_in_decades": 10.7}, {"celsius": 250, "log10_per_second": {"r²SCAN+rVV10": -22.1, "CCSD(T) on a cluster": -26.9, "HSE06-D3(BJ)": -23.2, "rev-vdW-DF2": -20.8, "RPBE": null, "ωB97M-V on a cluster": -24.3}, "spread_in_decades": 6.1}, {"celsius": 600, "log10_per_second": {"r²SCAN+rVV10": -10.1, "CCSD(T) on a cluster": -13.0, "HSE06-D3(BJ)": -10.7, "rev-vdW-DF2": -9.3, "RPBE": null, "ωB97M-V on a cluster": -11.4}, "spread_in_decades": 3.7}]}]}, "notes": ["A separate search over sites and conformers found no product of this equation alone that lies more than 0.05 eV below this path's."], "states": {"about": "All of these are r²SCAN+rVV10's, unless a key names another method. An atom's number is its place in the cell, and a bonded neighbour is any atom within about 1.3 times the sum of the covalent radii, which at a saddle can be a mere contact. Energies count from the surface before the step, with any arriving gas far away. An imaginary wavenumber is from DFT's curvature along a direction that the optimiser's model gave, so its size is roughly a lower limit. Stiff vibrations are the harmonic ones above 1300 cm⁻¹, of the atoms around the reacting bonds alone. A slab's gap and edges are those of the whole thin slab at its k-points, surface states and underside included, so they aren't the material's own. Where a molecule has no bound empty level, its LUMO is a state of its box. The dipole is the whole cell's, and is positive where its positive end is on top. Bader's charges are from VASP's smooth valence density, in basins that critic2 found, and in tests lay up to 0.23 e from those of our DFT code (about 6% of Si's, and 10% of H's). ", "in_order": [{"state": "the surface before the step", "is": "a minimum", "lengths_Å": {"Si81–C113": 1.84}, "stiff_vibrations_per_cm": [1442, 1443, 3029, 3106, 3125], "bonded_neighbours_Å": {"Si81": "O85 1.62, O57 1.63, O78 1.63, C113 1.84", "C113": "H117 1.09, H125 1.09, H121 1.09, Si81 1.84"}, "bader_charges_e": {"Si81": 3.14, "C113": -0.7}, "gap_eV": {"r²SCAN+rVV10": 6.68, "HSE06-D3(BJ)": 7.36}, "band_edges_from_the_vacuum_eV": {"r²SCAN+rVV10": {"highest_filled": -7.32, "lowest_empty": -0.65}, "HSE06-D3(BJ)": {"highest_filled": -8.14, "lowest_empty": -0.78}}, "dipole_e_Å": 0.76}, {"state": "the first arriving gas", "is": "a molecule of HF", "lengths_Å": {"F129–H130": 0.92}, "stiff_vibrations_per_cm": [4055], "bonded_neighbours_Å": {"F129": "H130 0.92", "H130": "F129 0.92"}, "bader_charges_e": {"F129": -0.77, "H130": 0.77}, "homo_lumo_gap_eV": {"r²SCAN+rVV10": 9.72, "HSE06-D3(BJ)": 10.73}}, {"state": "the second arriving gas", "is": "a molecule of HF", "lengths_Å": {"F131–H132": 0.92}, "stiff_vibrations_per_cm": [4055], "bonded_neighbours_Å": {"F131": "H132 0.92", "H132": "F131 0.92"}, "bader_charges_e": {"F131": -0.77, "H132": 0.77}, "homo_lumo_gap_eV": {"r²SCAN+rVV10": 9.72, "HSE06-D3(BJ)": 10.73}}, {"state": "the adsorbed complex", "is": "a minimum off the path, the lowest that was found with the gas whole, which may lie at another site", "energy_eV": -0.97, "lengths_Å": {"F131–H130": 1.62, "F129–H130": 0.94, "F131–H132": 0.98, "H132–O85": 1.52, "H132–Si61": 2.59}, "stiff_vibrations_per_cm": [1440, 1446, 2967, 3026, 3105, 3120, 3583], "bonded_neighbours_Å": {"Si61": "O65 1.61, O45 1.61, O72 1.61, O85 1.65", "O85": "Si61 1.65, Si81 1.66", "F129": "H130 0.94", "H130": "F129 0.94", "F131": "H132 0.98", "H132": "F131 0.98"}, "bader_charges_e": {"Si61": 3.25, "O85": -1.61, "F129": -0.81, "H130": 0.78, "F131": -0.81, "H132": 0.77, "sum over the atoms from the gas": -0.08}, "gap_eV": {"r²SCAN+rVV10": 6.79, "HSE06-D3(BJ)": 7.61}, "dipole_e_Å": 0.38}, {"state": "the path's start", "is": "a minimum", "energy_eV": -0.93, "lengths_Å": {"Si81–F129": 3.93, "F131–H130": 1.61, "C113–H132": 2.85, "F129–H130": 0.94, "F131–H132": 0.97, "Si81–C113": 1.84}}, {"state": "the saddle", "is": "a saddle", "energy_eV": 1.21, "lengths_Å": {"Si81–F129": 2.08, "F131–H130": 1.17, "C113–H132": 1.28, "F129–H130": 1.12, "F131–H132": 1.31, "Si81–C113": 2.06}, "angles_deg": {"H130–F129–Si81": 99, "C113–Si81–F129": 80, "F129–H130–F131": 157, "H132–F131–H130": 80, "F131–H132–C113": 159, "Si81–C113–H132": 74}, "imaginary_wavenumber_per_cm": 1045, "stiff_vibrations_per_cm": [1383, 1460, 1516, 1662, 1871, 2994, 3056, 3184], "bonded_neighbours_Å": {"Si81": "O85 1.61, O78 1.61, O57 1.65, C113 2.06, F129 2.08", "C113": "H121 1.09, H125 1.10, H117 1.10, H132 1.28, Si81 2.06", "F129": "H130 1.12, Si81 2.08", "H130": "F129 1.12, F131 1.17", "F131": "H130 1.17", "H132": "C113 1.28"}, "bader_charges_e": {"Si81": 3.18, "C113": -0.7, "F129": -0.81, "H130": 0.73, "F131": -0.73, "H132": 0.47}, "gap_eV": {"r²SCAN+rVV10": 6.69, "HSE06-D3(BJ)": 7.46}, "dipole_e_Å": 0.56}, {"state": "the path's end", "is": "a minimum", "energy_eV": -2.08, "lengths_Å": {"Si81–F129": 1.61, "F131–H130": 0.93, "C113–H132": 1.09, "F129–H130": 1.85, "F131–H132": 2.56, "Si81–C113": 5.38}, "bonded_neighbours_Å": {"Si81": "O57 1.60, O85 1.60, O78 1.60, F129 1.61", "C113": "H132 1.09, H117 1.09, H121 1.09, H125 1.09", "F129": "Si81 1.61", "H130": "F131 0.93", "F131": "H130 0.93", "H132": "C113 1.09"}, "bader_charges_e": {"Si81": 3.26, "C113": 0.03, "F129": -0.85, "H130": 0.79, "F131": -0.8, "H132": 0.05}, "gap_eV": {"r²SCAN+rVV10": 6.76, "HSE06-D3(BJ)": 7.53}, "dipole_e_Å": 0.4}, {"state": "the surface after the step", "is": "a minimum", "lengths_Å": {"Si81–F129": 1.58}, "bonded_neighbours_Å": {"Si81": "F129 1.58, O85 1.61, O57 1.61, O78 1.61", "F129": "Si81 1.58"}, "bader_charges_e": {"Si81": 3.26, "F129": -0.85}, "gap_eV": {"r²SCAN+rVV10": 6.78, "HSE06-D3(BJ)": 7.51}, "band_edges_from_the_vacuum_eV": {"r²SCAN+rVV10": {"highest_filled": -7.53, "lowest_empty": -0.75}, "HSE06-D3(BJ)": {"highest_filled": -8.33, "lowest_empty": -0.82}}, "dipole_e_Å": 0.56}, {"state": "the first leaving gas", "is": "a molecule of CH₄", "lengths_Å": {"C113–H132": 1.09}, "bonded_neighbours_Å": {"C113": "H132 1.09, H121 1.09, H125 1.09, H117 1.09", "H132": "C113 1.09"}, "bader_charges_e": {"C113": 0.03, "H132": -0.01}, "homo_lumo_gap_eV": {"r²SCAN+rVV10": 9.67, "HSE06-D3(BJ)": 10.15}}, {"state": "the second leaving gas", "is": "a molecule of HF", "lengths_Å": {"F131–H130": 0.92}, "stiff_vibrations_per_cm": [4047], "bonded_neighbours_Å": {"H130": "F131 0.92", "F131": "H130 0.92"}, "bader_charges_e": {"H130": 0.75, "F131": -0.75}, "homo_lumo_gap_eV": {"r²SCAN+rVV10": 9.72, "HSE06-D3(BJ)": 10.72}}]}, "structures": {"about": "Positions in Å of the reacting groups and the atoms that hold them, with the vacuum along +z. The minima and saddles are r²SCAN+rVV10's. The slab is periodic in its plane, so two bonded atoms may be printed a cell apart.", "the path's start": "O57 5.44 11.11 11.72; O78 3.94 13.13 12.39; Si81 5.21 12.25 12.84; O85 6.54 13.25 12.88; C113 5.01 11.57 14.54; H117 4.25 10.79 14.54; H121 5.95 11.13 14.89; H125 4.70 12.35 15.24; F129 4.78 14.78 15.82; H130 5.67 14.51 15.69; F131 7.12 13.99 15.20; H132 6.92 13.68 14.30", "the saddle": "O57 5.48 11.19 11.79; O78 3.89 13.05 12.42; Si81 5.27 12.38 12.91; O85 6.64 13.22 12.85; C113 5.12 10.97 14.40; H117 4.16 10.91 13.87; H121 5.66 10.06 14.17; H125 4.78 10.99 15.44; F129 4.89 13.62 14.54; H130 5.77 13.34 15.18; F131 6.62 12.65 15.60; H132 6.00 11.81 14.81", "the path's end": "O57 5.36 11.01 11.73; O78 3.87 13.05 12.41; Si81 5.22 12.25 12.73; O85 6.51 13.20 12.81; C113 5.71 9.48 17.32; H117 4.85 9.68 16.68; H121 6.05 8.45 17.15; H125 5.43 9.60 18.36; F129 5.11 11.68 14.23; H130 6.79 11.67 14.99; F131 7.66 11.65 15.32; H132 6.52 10.16 17.07"}, "run_times": ["search for the step's paths with the learned potential PET-MAD and D3(BJ) (132 atoms): 4,030 s on 16 vCPUs (AMD EPYC).", "starts for a second search with the learned potential PET-MAD and D3(BJ) (132 atoms): 529 s on 8 vCPUs (AMD EPYC).", "searches for saddles and their ends with a learned potential, and not DFT (132 atoms): 59 s on one shared H100.", "single points on a second search's paths with the learned potential PET-MAD and D3(BJ) (132 atoms): 157 s on 4 vCPUs (AMD EPYC).", "search for the lowest product with the learned potential PET-MAD and D3(BJ), 2 runs (130 to 132 atoms): 327 to 337 s each on 16 vCPUs (AMD EPYC).", "first guesses at the step's saddles with the learned potential PET-MAD and D3(BJ) (130 atoms): 465 s on 16 vCPUs (AMD EPYC).", "relaxations with a learned potential, and not DFT (125 atoms): 25 s on one shared H100.", "checks of the proposed structures with the learned potential PET-MAD and D3(BJ) (130 atoms): 55 s on 8 vCPUs (AMD EPYC).", "search for adsorbed complexes with the learned potential PET-MAD and D3(BJ), 2 runs (132 atoms): 459 to 478 s each on 16 vCPUs (AMD EPYC, Intel Xeon).", "single points of a molecule or a capped cluster in HSE06-D3(BJ), ωB97M-V, r²SCAN+rVV10, in a triple-zeta basis, in PySCF, 8 runs (2 to 15 atoms): 7 to 119 s each on 8 vCPUs (AMD EPYC, Intel Xeon).", "CCSD(T) of a molecule or a capped cluster in a triple-zeta basis, with MP2 in a quadruple-zeta one, in PySCF, 5 runs (2 to 11 atoms): 7 to 44 s each on 8 vCPUs (AMD EPYC, Intel Xeon).", "CCSD(T) of a molecule or a capped cluster in a triple-zeta basis, with MP2 in a quadruple-zeta one, in PySCF, 3 runs (15 atoms): 166 to 199 s each on 16 vCPUs (AMD EPYC)."]}